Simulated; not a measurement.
{"formula": "AgInO2", "space_group": "R-3m", "property": "relaxed structure and ground state", "method": {"name": "BLYP", "program": "dft", "in_general": "The crystal is relaxed with density functional theory in a plane-wave PAW code, using BLYP, a GGA functional, with spin. DFT starts from a learned potential's guess (PET-MAD or PET-OMat) where that lies near the starting structure, and from the starting structure too where the guess goes far. A few collinear magnetic orders are tried wherever a moment survives, and the relaxation keeps the starting symmetry unless such an order lowers it. All this is at 0 K, for perfectly ordered crystals, without zero-point energy, spin–orbit coupling, a Hubbard U or long-range dispersion forces."}, "structure": {"cell": {"a": 3.388, "c": 19.278}, "sites": [["Ag", "3a", 0, 0, 0], ["In", "3b", 0, 0, 0.5], ["O", "6c", 0, 0, 0.1104]], "relaxed_in": "BLYP", "starting_structure": "a measured one from the Crystallography Open Database", "before_relaxation": {"space_group": "R-3m", "cell": {"a": 3.277, "c": 18.878}, "sites": [["Ag", "3a", 0, 0, 0], ["In", "3b", 0, 0, 0.5], ["O", "6c", 0, 0, 0.11]]}}, "values": {"volume_Å3_per_atom": 15.97, "density_g_per_cm3": 6.62, "formation_energy_eV_per_atom": -1.091, "band_gap_eV": 0.19, "least_direct_gap_eV": 0.84, "magnetic_order": "none"}, "measured": ["Measured at an unlisted temperature: a = 3.277 Å and c = 18.878 Å (Köhler and Jansen, Journal of Solid State Chemistry, 1987; COD 1509397). The relaxed volume is 9.2% larger. In the measured cell, the relaxed fractional coordinates put every atom within 0.01 Å of its measured place."], "notes_on_the_results": {"notes": ["Relaxed AgInO₂: space group R-3m, 4 atoms in the primitive cell, 15.97 Å³ per atom, 6.62 g/cm³", "Neighbours: Ag has 2 O at 2.13 Å (180° apart). In has 6 O at 2.24 Å [InO₆ octahedron, angles 82 to 98°]. O has 1 Ag at 2.13 Å and 3 In at 2.24 Å. The shortest Ag–Ag distance is 3.39 Å, In–In 3.39 Å and Ag–In 3.76 Å.", "Formation energy: −1.091 eV per atom, from fcc Ag (space group Fm-3m), tetragonal In (space group I4/mmm) and O₂ molecules.", "Magnetism: no moments. No lower state came from starting with parallel or opposed spins.", "Band gap (BLYP): 0.19 eV, indirect, from a point near k = (0.21, 0.4, 1) to Γ. The least direct gap is 0.84 eV, at Γ. Here k is in the reciprocal axes of the conventional cell."]}, "run_times": {"this_calculation": ["BLYP single point, 6 runs: from 3 s (4 atoms, 196 k-points, spin-polarised) to 5 s (8 atoms, 128 k-points, spin-polarised, light settings) on 4 vCPUs (AMD EPYC), summing to 21 s.", "BLYP relaxation (4 atoms, 432 k-points, 6 steps): 5 s on 4 vCPUs (AMD EPYC).", "BLYP single point with band energies, 2 runs (4 atoms, 432 k-points): 3 s (bands at 33 k-points) and 4 s (bands at 214 k-points) on 4 vCPUs (AMD EPYC).", "Together these used 2.2 vCPU-minutes."]}}